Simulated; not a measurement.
{"formula": "CH3CeO7S", "space_group": "P4_3", "property": "electric field gradients and quadrupole couplings", "method": {"name": "r²SCAN+U (U = 1 eV on Ce)", "program": "dft", "known_error": "In our tests on 74 crystals, none a known magnet or with a U, 83 quadrupole couplings lay typically 10% from the measured ones, but small ones can be far off, and in four salts with nearly degenerate d orbitals Fe's Mössbauer splittings were mostly 1.6 to 3 times too large."}, "notes": ["The gradients are for atoms at rest. Vzz is the tensor's principal value of largest size. A coupling is the size of eQVzz/h, for the isotope's tabulated quadrupole moment Q (Stone, IAEA, INDC(NDS)-0833, 2021). A site's number counts its element's sites in the structure's order.", "Spin–orbit coupling is left out, which can move the gradients at and beside Ce. In our tests it moved some heavy elements' by next to nothing, and Bi's in Bi₂Se₃ by over half.", "The gradients are those of the magnetic state, whose order, uneven filling of the orbitals or slight distortion can give a site a gradient or an asymmetry that the structure's symmetry forbids. Where it makes a site's atoms differ, the largest is given. An NQR line leaves out the hyperfine field of that order, which would split it.", "Our tests had no ²H. Where water or a CH₃, NH₃ or NH₄ group turns, a measured coupling is an average, and can be far smaller.", "The remaining notes are on the crystal's structure and ground state.", "In our tests on UO₂, CeO₂ and CeF₃, the gap in r²SCAN+U was about 1 to 3 eV too narrow (against the measured gaps in Chen and Kaltsoyannis, J. Phys. Chem. C 126, 11426, 2022; Lukens et al., Chemical Science, 2023; and Itoh et al., Journal of Luminescence, 2009).", "r²SCAN+U can choose the wrong magnetic order, or give one to a crystal that really has none."], "caution": "The crystal's structure or ground state is in some doubt; see the notes after the results.", "structure": {"cell": {"a": 6.983, "c": 11.774}, "sites": [["Ce", "4a", 0.11, 0.3594, 0], ["H", "4a", 0.0098, 0.8434, 0.9582], ["H", "4a", 0.1743, 0.5952, 0.7734], ["H", "4a", 0.3745, 0.5373, 0.8188], ["C", "4a", 0.0961, 0.8496, 0.0359], ["S", "4a", 0.2502, 0.3865, 0.3087], ["O", "4a", 0.0117, 0.8538, 0.3239], ["O", "4a", 0.1298, 0.3396, 0.2096], ["O", "4a", 0.1309, 0.4626, 0.4009], ["O", "4a", 0.1403, 0.6968, 0.0856], ["O", "4a", 0.2113, 0.6541, 0.5993], ["O", "4a", 0.2426, 0.5621, 0.8424], ["O", "4a", 0.3943, 0.5345, 0.2767]], "relaxed_in": "r²SCAN+U (U = 1 eV on Ce)", "starting_structure": "a measured one from the Crystallography Open Database"}, "values": {"sites": {"Ce": {"Vzz_1e21_V_per_m2": null}, "H1": {"Vzz_1e21_V_per_m2": 2.57, "asymmetry": 0.04, "isotope": "2H", "quadrupole_coupling_size_MHz": 0.178, "highest_NQR_line_MHz": 0.135}, "H2": {"Vzz_1e21_V_per_m2": 3.95, "asymmetry": 0.1, "isotope": "2H", "quadrupole_coupling_size_MHz": 0.273, "highest_NQR_line_MHz": 0.212}, "H3": {"Vzz_1e21_V_per_m2": 3.51, "asymmetry": 0.13, "isotope": "2H", "quadrupole_coupling_size_MHz": 0.243, "highest_NQR_line_MHz": 0.19}, "C": {"Vzz_1e21_V_per_m2": 4.44, "asymmetry": 0.55}, "S": {"Vzz_1e21_V_per_m2": 0.78, "asymmetry": 0.72, "isotope": "33S", "quadrupole_coupling_size_MHz": 1.3, "highest_NQR_line_MHz": 0.705}, "O1": {"Vzz_1e21_V_per_m2": -10.4, "asymmetry": 0.73, "Vzz_axis": "at 89° to its shortest bond (to C)", "isotope": "17O", "quadrupole_coupling_size_MHz": 6.45, "highest_NQR_line_MHz": 1.78}, "O2": {"Vzz_1e21_V_per_m2": 13.4, "asymmetry": 0.08, "Vzz_axis": "towards a neighbouring S", "isotope": "17O", "quadrupole_coupling_size_MHz": 8.28, "highest_NQR_line_MHz": 2.48}, "O3": {"Vzz_1e21_V_per_m2": 13.7, "asymmetry": 0.05, "Vzz_axis": "towards a neighbouring S", "isotope": "17O", "quadrupole_coupling_size_MHz": 8.49, "highest_NQR_line_MHz": 2.55}, "O4": {"Vzz_1e21_V_per_m2": -10.7, "asymmetry": 0.62, "Vzz_axis": "at 89° to its shortest bond (to C)", "isotope": "17O", "quadrupole_coupling_size_MHz": 6.64, "highest_NQR_line_MHz": 1.87}, "O5": {"Vzz_1e21_V_per_m2": 13.5, "asymmetry": 0.13, "Vzz_axis": "towards a neighbouring S", "isotope": "17O", "quadrupole_coupling_size_MHz": 8.33, "highest_NQR_line_MHz": 2.49}, "O6": {"Vzz_1e21_V_per_m2": -13.9, "asymmetry": 0.76, "Vzz_axis": "at 87° to the line to its nearest atom, an H", "isotope": "17O", "quadrupole_coupling_size_MHz": 8.58, "highest_NQR_line_MHz": 2.36}, "O7": {"Vzz_1e21_V_per_m2": 13.7, "asymmetry": 0.23, "Vzz_axis": "towards a neighbouring S", "isotope": "17O", "quadrupole_coupling_size_MHz": 8.46, "highest_NQR_line_MHz": 2.51}}}, "ground_state": {"method": "r²SCAN+U", "program": "dft", "energy_above_hull_meV_per_atom": 42, "magnetic_order": "ferromagnetic", "kind_of_order_is_decided_in_this_method": false}, "notes_on_the_results": {"notes": ["In 10²¹ V/m², Vzz comes out as −8.97 (asymmetry 0.78) at Ce. That isn't given as a value, since the f shell may be partly filled, and this calculation can't be relied on for which of its orbitals are filled.", "By Löwdin's projections, O3's p orbital along the axis of Vzz holds 1.44 electrons, and the two across it 1.79 each on average; O6's p orbital along the axis of Vzz holds 1.93 electrons, and the two across it 1.56 each on average; O7's p orbital along the axis of Vzz holds 1.44 electrons, and the two across it 1.78 each on average. These counts move charge from anions to cations, so they compare only between sites with like neighbours, and to about 0.03 electron. In our tests such counts followed large changes of a gradient, but not always those of about 10%.", "The remaining notes are on the crystal's structure and ground state.", "The magnetic order is undecided, since the lowest states are too close to rank with confidence.", "The electrons with a U may settle in several states, and this is the lowest that a search found in this cell."]}, "run_times": {"this_property": ["r²SCAN+U single point with electric field gradients (52 atoms, 64 k-points, spin-polarised): 2.3 min on 16 vCPUs (AMD EPYC).", "r²SCAN+U single point (52 atoms, 64 k-points, spin-polarised): 2.8 min on 16 vCPUs (AMD EPYC).", "Together these used 81 vCPU-minutes."]}}